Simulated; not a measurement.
{"formula": "BaEu6H2Si3B6O26", "space_group": "P6mm", "property": "lattice thermal conductivity", "of": {"temperature_K": 300}, "method": {"name": "harmonic phonons by finite displacements in r²SCAN", "program": "Our DFT code for the forces and phonopy 4.13 for the interpolation, with our own scripts for the force constants and sums", "known_error": "In our tests of r²SCAN, 11 of 136 crystals with a measured structure had an imaginary mode, and in 7 crystals whose lowest mode was at 20i to 73i cm⁻¹, VASP's lay within 9 cm⁻¹ of it."}, "notes": ["The remaining notes are on the crystal's structure and ground state.", "r²SCAN puts Eu's filled 4f levels too high, which narrows the gap of a compound of divalent Eu or closes it, and its volume can be 5% too small. It also binds trivalent Eu too weakly, by about 0.6 eV for each Eu atom beyond its usual error, in our test against measurement.", "Beside the open 4f shell of trivalent Ce, Eu or Yb, the gap in r²SCAN usually opens at the 4f levels, and was 4 to 8 times too narrow in our tests on five oxides.", "r²SCAN can choose the wrong magnetic order, or give one to a crystal that really has none."], "caution": "Some of these results are doubtful; see the notes after them.", "values": {"conductivity_W_per_m_K": null}, "structure": {"cell": {"a": 10.789, "c": 4.747}, "sites": [["Ba", "1a", 0, 0, 0.0089], ["Eu", "6e", 0.2156, 0.7844, 0.0136], ["H", "2b", "1/3", "2/3", 0.4401], ["Si", "3c", 0.5, 0, 0.5693], ["B", "6d", 0.2501, 0, 0.4991], ["O", "2b", "1/3", "2/3", 0.2354], ["O", "6d", 0.2614, 0, 0.7959], ["O", "6d", 0.3797, 0, 0.3523], ["O", "6e", 0.1262, 0.8738, 0.378], ["O", "6e", 0.4281, 0.5719, 0.7596]], "relaxed_in": "r²SCAN", "starting_structure": "a measured one from the Crystallography Open Database"}, "ground_state": {"method": "r²SCAN", "program": "our DFT code", "energy_above_hull_meV_per_atom": 0, "magnetic_order": "ferromagnetic", "kind_of_order_is_decided_in_this_method": false}, "notes_on_the_results": {"notes": ["No conductivity was calculated, since the Boltzmann equation needs every phonon to be real.", "There are imaginary modes at 1 of the 4 wavevectors that were calculated. The lowest calculated mode is 48i cm⁻¹ at Γ. It has 64% of its kinetic energy on O and 31% on Eu. O moves furthest. So the crystal would distort at 0 K, unless zero-point motion prevents it. Heat can make such a structure stable, which harmonic phonons can't show.", "The remaining notes are on the crystal's structure and ground state.", "Its Eu has a moment of about 6 μB, which marks it as trivalent, or nearly so. The real trivalent ion has no moment in its ground state, since its orbital moment, which is left out here, cancels its spin. r²SCAN also puts its one empty majority-spin 4f level at or just above the Fermi level, which closes any real gap or makes it far too narrow.", "The magnetic order is undecided, since the lowest states are too close to rank with confidence.", "The gap depends on the order: in r²SCAN and on the same k-points, another state, with opposed spins and no net moment, has a gap that is 0.07 eV wider."]}, "run_times": {"this_property": ["Our DFT code, r²SCAN single point, 128 runs (spin-polarised): from 42 s (44 atoms, 160 k-points) to 21 min (88 atoms, 80 k-points) on 16 vCPUs, summing to 18 h.", "Our DFT code, PBEsol+U single point, 2 runs (44 atoms, 45 k-points, spin-polarised): 1.7 min each on 4 vCPUs (Intel Xeon).", "Our DFT code, PBEsol+U single point (44 atoms, 128 k-points, spin-polarised): 97 s on 16 vCPUs (Intel Xeon).", "Our DFT code, PBEsol+U search for the lowest filling of the orbitals (44 atoms, 12 k-points, spin-polarised, light settings): 12 min on 4 vCPUs (Intel Xeon).", "Our DFT code, PBEsol+U relaxation (44 atoms, 45 k-points, spin-polarised, 8 steps): 1.9 min on 16 vCPUs (Intel Xeon).", "Our DFT code, PBEsol+U single point with band energies, 2 runs (44 atoms, 128 k-points, spin-polarised): 72 s (bands at 26 k-points) and 1.8 min (bands at 36 k-points) on 16 vCPUs (Intel Xeon).", "Our DFT code, PBEsol+U DFPT permittivity and Born charges with their ground state (44 atoms, 54 k-points, 96-point k-mesh for the field's response in a reduced basis, spin-polarised): 15 min on 16 vCPUs (Intel Xeon).", "phonopy, phonon spectrum and thermal properties from given force constants (44 atoms): 20 s on 4 vCPUs (Intel Xeon).", "phonopy, phonon density of states from given force constants (44 atoms): 4 s on 4 vCPUs (Intel Xeon).", "Together these used 297 vCPU-hours."]}}